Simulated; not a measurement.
{"material": "amorphous Hf₀.₉Mg₀.₁O₁.₃₈N₀.₃₅ on SiGe", "family": "amorphous insulators on silicon, germanium and other cubic channels", "design": {"channel": "SiGe", "host": "Hf", "guest": "Mg", "share": 0.1, "nitrogen": 0.2}, "what": "one periodic stack of amorphous Hf₀.₉Mg₀.₁O₁.₃₈N₀.₃₅ and SiGe(001), with two interfaces", "formula": "Hf40Mg4Ge44N18O73Si44", "method": "A stack is periodic, with two abrupt interfaces on SiGe(001), and has no native oxide, interlayer, hydrogen or fixed charge. The insulator has just enough extra anions to take the electrons of the faces' cut bonds. The channel is an unstrained, ordered cell of eight atoms, and not a random alloy. The insulator was melted and quenched between the faces by the learned potential PET-MAD, with every mass set to 25 u, under restraints that keep the channel whole, its back bonds free of anions, the anions apart and the film unpolarised. Then r²SCAN relaxed it for up to about eight steps at one k-point, with the channel's inner planes held, and lined up the two sides by the potentials at their atoms. The insulator's edges are medians over 6 cells of the glass alone, which PET-MAD quenched and r²SCAN relaxed. They are from PBE0 with 1/ε∞ of exact exchange, in one snapshot of PET-MAD's zero-point and 300 K vibrations. The channel's edges are HSE06's at r²SCAN's lattice, with the valence edge raised as spin–orbit coupling raises r²SCAN's. The code is our DFT code, but for the channel's lattice and spin–orbit shift and the glass's ε∞, which are VASP's.", "check_against_measurements": {"summary": "This method failed its check, against internal photoemission from one group on 12 channels and photoemission from seven groups on silicon. Between channels, a change in the insulator's conduction edge over the channel's valence edge was 0.68 eV off (root mean square), where 0.5 was allowed and predicting no change gives 0.70. A change of insulator was 0.69 eV off for electrons, against 0.64, and 0.87 for holes, against 0.92. Without silica, both were about twice as far off as predicting no change. Against internal photoemission, the conduction edges of insulators other than silica lay 0.5 eV too low on silicon, on average, and 0.5 eV too high on germanium. Barriers for holes were 0.7 eV too high on average, and Al₂O₃'s and HfO₂'s on silicon 0.9 to 2.3 eV too high. Nine of the alloy channels weren't compared, SiGe among them. The channel's gap, which the barrier for electrons subtracts, is unchecked, as are the density, the permittivity and the bonds.", "properties": {}}, "caveats": ["The potential feels no long-range field, and it sets where the ions near the interface end up, and so the interface's dipole. Melting eight pairs again in r²SCAN moved their mean barriers by up to 0.7 eV, and the standard errors leave that out.", "A stack has a gap if r²SCAN gives it over 0.3 eV at its one k-point. The others are averaged in, and the mean is unsound if they are the majority.", "By our own rule, a cell is partly crystallised if its cations' strongest Bragg peak is over half a perfect crystal's. Glassy ones have 0.15 to 0.4 of it, and some lie between.", "The hybrid's gaps of these glasses can miss those of real films by about 2 eV either way. Silica's is 9.9 eV against a measured 8.9 (Afanas'ev and Stesmans, 2000)."], "this_stack": {"electron_barrier_ev": 2.366, "hole_barrier_ev": 1.512, "r2scan_gap_at_one_k_point_ev": 0.278}, "mean_of_all_stacks": {"electron_barrier_ev": 1.628, "hole_barrier_ev": 2.249, "percent_with_a_gap": 70.0}, "partly_crystallised": false, "strongest_bragg_peak_of_the_cations": 0.342, "mean_atom_of_the_channel_faces": {"bonds_to_insulator_anions": 1.875, "bonds_to_insulator_cations": 0.062, "bonds_along_the_face": 0.0, "share_with_under_four_bonds": 0.062}, "largest_force_left_ev_angstrom": 0.198, "quench_ps": 13.8, "structure_from_learned_potential": {"lattice_angstrom": [[11.106, 0.0, 0.0], [0.0, 11.106, 0.0], [0.0, 0.0, 30.898]], "sites_fractional": [["Si", 0.0002, 0.9882, 0.4536], ["Ge", 0.2734, 0.2705, 0.4469], ["Si", 0.0406, 0.529, 0.4534], ["Ge", 0.2532, 0.7533, 0.4546], ["Si", 0.535, 0.0246, 0.4514], ["Ge", 0.7391, 0.2373, 0.4505], ["Si", 0.4853, 0.4736, 0.4453], ["Ge", 0.7722, 0.7794, 0.4439], ["Si", 0.1287, 0.385, 0.4049], ["Ge", 0.3901, 0.1247, 0.405], ["Si", 0.1294, 0.8755, 0.4059], ["Ge", 0.3816, 0.6297, 0.4058], ["Si", 0.6242, 0.3689, 0.4021], ["Ge", 0.8906, 0.1288, 0.4075], ["Si", 0.6278, 0.8895, 0.4013], ["Ge", 0.8894, 0.6228, 0.4068], ["Si", 0.007, 0.2552, 0.3611], ["Ge", 0.2509, 0.0037, 0.3613], ["Si", 0.0066, 0.7523, 0.3602], ["Ge", 0.2522, 0.5071, 0.3593], ["Si", 0.5044, 0.2489, 0.3578], ["Ge", 0.7581, 0.0107, 0.3591], ["Si", 0.5066, 0.7535, 0.3604], ["Ge", 0.7505, 0.5026, 0.3613], ["Si", 0.1223, 0.125, 0.3145], ["Ge", 0.3778, 0.375, 0.3145], ["Si", 0.1223, 0.625, 0.3145], ["Ge", 0.3778, 0.875, 0.3145], ["Si", 0.6223, 0.125, 0.3145], ["Ge", 0.8778, 0.375, 0.3145], ["Si", 0.6223, 0.625, 0.3145], ["Ge", 0.8778, 0.875, 0.3145], ["Si", 0.0027, 0.0, 0.2696], ["Ge", 0.2472, 0.25, 0.2696], ["Si", 0.0027, 0.5, 0.2696], ["Ge", 0.2472, 0.75, 0.2696], ["Si", 0.5027, 0.0, 0.2696], ["Ge", 0.7472, 0.25, 0.2696], ["Si", 0.5027, 0.5, 0.2696], ["Ge", 0.7472, 0.75, 0.2696], ["Si", 0.1223, 0.375, 0.2247], ["Ge", 0.3778, 0.125, 0.2247], ["Si", 0.1223, 0.875, 0.2247], ["Ge", 0.3778, 0.625, 0.2247], ["Si", 0.6223, 0.375, 0.2247], ["Ge", 0.8778, 0.125, 0.2247], ["Si", 0.6223, 0.875, 0.2247], ["Ge", 0.8778, 0.625, 0.2247], ["Si", 0.0027, 0.25, 0.1797], ["Ge", 0.2472, 0.0, 0.1797], ["Si", 0.0027, 0.75, 0.1797], ["Ge", 0.2472, 0.5, 0.1797], ["Si", 0.5027, 0.25, 0.1797], ["Ge", 0.7472, 0.0, 0.1797], ["Si", 0.5027, 0.75, 0.1797], ["Ge", 0.7472, 0.5, 0.1797], ["Si", 0.1223, 0.125, 0.1348], ["Ge", 0.3778, 0.375, 0.1348], ["Si", 0.1223, 0.625, 0.1348], ["Ge", 0.3778, 0.875, 0.1348], ["Si", 0.6223, 0.125, 0.1348], ["Ge", 0.8778, 0.375, 0.1348], ["Si", 0.6223, 0.625, 0.1348], ["Ge", 0.8778, 0.875, 0.1348], ["Si", 0.9937, 0.0097, 0.0915], ["Ge", 0.2495, 0.2478, 0.0898], ["Si", 0.005, 0.4959, 0.0864], ["Ge", 0.2502, 0.7429, 0.0898], ["Si", 0.5076, 0.9981, 0.0889], ["Ge", 0.7466, 0.2513, 0.0838], ["Si", 0.5101, 0.4971, 0.0868], ["Ge", 0.7497, 0.7407, 0.0862], ["Si", 0.1256, 0.3619, 0.041], ["Ge", 0.3886, 0.1309, 0.0462], ["Si", 0.1133, 0.8766, 0.0542], ["Ge", 0.389, 0.6266, 0.0421], ["Si", 0.6259, 0.3793, 0.0346], ["Ge", 0.8865, 0.1278, 0.0371], ["Si", 0.6161, 0.8669, 0.0409], ["Ge", 0.8817, 0.6157, 0.0374], ["Si", 0.0539, 0.2061, 0.989], ["Ge", 0.2491, 0.9936, 0.0129], ["Si", 0.9942, 0.779, 0.002], ["Ge", 0.2813, 0.4688, 0.0004], ["Si", 0.4722, 0.2673, 0.9924], ["Ge", 0.7733, 0.9629, 0.9991], ["Si", 0.4591, 0.7896, 0.9924], ["Ge", 0.7185, 0.5429, 0.985], ["N", 0.8882, 0.8622, 0.9765], ["N", 0.02, 0.2541, 0.9382], ["O", 0.4252, 0.1872, 0.7406], ["N", 0.3339, 0.8767, 0.9833], ["O", 0.2567, 0.7327, 0.733], ["O", 0.4472, 0.5456, 0.5655], ["O", 0.2248, 0.5584, 0.9552], ["Hf", 0.137, 0.8691, 0.5903], ["Hf", 0.8852, 0.5911, 0.7463], ["N", 0.065, 0.036, 0.6126], ["Hf", 0.8663, 0.3365, 0.9079], ["O", 0.7862, 0.0304, 0.7731], ["Hf", 0.6027, 0.4929, 0.5455], ["O", 0.7492, 0.5312, 0.7104], ["N", 0.2276, 0.2437, 0.6697], ["N", 0.798, 0.2915, 0.5017], ["Hf", 0.0725, 0.6044, 0.6478], ["O", 0.2102, 0.2124, 0.4938], ["O", 0.4638, 0.7326, 0.9418], ["Hf", 0.1038, 0.8466, 0.7537], ["Hf", 0.4315, 0.4737, 0.8378], ["Hf", 0.5952, 0.616, 0.6812], ["Hf", 0.402, 0.0967, 0.606], ["Hf", 0.9555, 0.3911, 0.8178], ["O", 0.8628, 0.5625, 0.8079], ["O", 0.5319, 0.6511, 0.7389], ["O", 0.41, 0.0827, 0.8122], ["Mg", 0.8462, 0.6031, 0.8758], ["N", 0.2395, 0.735, 0.5509], ["O", 0.9789, 0.1959, 0.6822], ["O", 0.571, 0.523, 0.4832], ["O", 0.4645, 0.245, 0.6413], ["N", 0.6586, 0.7798, 0.6653], ["O", 0.3804, 0.3844, 0.4637], ["Hf", 0.6232, 0.3325, 0.6304], ["Hf", 0.6814, 0.162, 0.5407], ["Hf", 0.4593, 0.7588, 0.781], ["Hf", 0.0976, 0.8149, 0.8503], ["Hf", 0.8381, 0.8429, 0.6814], ["O", 0.8187, 0.7614, 0.7428], ["O", 0.2308, 0.9568, 0.707], ["O", 0.9957, 0.5593, 0.5901], ["O", 0.9015, 0.3806, 0.7466], ["Hf", 0.8963, 0.383, 0.5442], ["N", 0.9927, 0.9253, 0.7058], ["Hf", 0.3883, 0.3141, 0.699], ["Hf", 0.7903, 0.8748, 0.798], ["O", 0.4788, 0.3056, 0.8607], ["Hf", 0.1695, 0.3391, 0.6175], ["N", 0.9874, 0.4669, 0.8767], ["N", 0.3651, 0.3561, 0.9702], ["O", 0.2602, 0.134, 0.8851], ["O", 0.0969, 0.7522, 0.9658], ["Hf", 0.8586, 0.8762, 0.9083], ["Hf", 0.6201, 0.0978, 0.91], ["Hf", 0.8404, 0.8688, 0.5353], ["O", 0.6526, 0.5146, 0.6209], ["O", 0.7311, 0.7624, 0.4979], ["O", 0.4028, 0.8051, 0.8425], ["O", 0.795, 0.2622, 0.5897], ["O", 0.5062, 0.1849, 0.9492], ["N", 0.2724, 0.9879, 0.5621], ["O", 0.7419, 0.7948, 0.5816], ["O", 0.9568, 0.7415, 0.8817], ["Hf", 0.5214, 0.2276, 0.803], ["O", 0.7823, 0.5219, 0.5511], ["Hf", 0.7994, 0.1481, 0.8233], ["O", 0.1575, 0.1608, 0.7448], ["O", 0.2627, 0.4353, 0.7198], ["O", 0.3499, 0.5985, 0.7985], ["Hf", 0.3456, 0.8213, 0.6836], ["O", 0.5858, 0.3227, 0.5624], ["Hf", 0.368, 0.8584, 0.5315], ["O", 0.0127, 0.9675, 0.8897], ["O", 0.6883, 0.244, 0.7749], ["Hf", 0.0976, 0.0585, 0.6784], ["Hf", 0.301, 0.0494, 0.7597], ["Hf", 0.3439, 0.9757, 0.8592], ["O", 0.7312, 0.7467, 0.8927], ["O", 0.2765, 0.2248, 0.581], ["O", 0.0022, 0.4833, 0.5015], ["O", 0.5354, 0.5952, 0.8639], ["O", 0.0441, 0.2815, 0.5709], ["O", 0.62, 0.8034, 0.8121], ["Hf", 0.0987, 0.3209, 0.7187], ["Hf", 0.7272, 0.3479, 0.7246], ["O", 0.224, 0.8843, 0.8969], ["Mg", 0.816, 0.6306, 0.6014], ["O", 0.1505, 0.0939, 0.9797], ["O", 0.7924, 0.3366, 0.8454], ["O", 0.1288, 0.6405, 0.4694], ["O", 0.4809, 0.3938, 0.7831], ["Hf", 0.1472, 0.1312, 0.5463], ["O", 0.5034, 0.9566, 0.8924], ["N", 0.6305, 0.1246, 0.475], ["O", 0.4266, 0.6688, 0.6574], ["O", 0.0484, 0.6131, 0.7174], ["O", 0.43, 0.9514, 0.6457], ["O", 0.8086, 0.0373, 0.5491], ["O", 0.8908, 0.8899, 0.465], ["O", 0.0546, 0.4222, 0.6633], ["O", 0.7599, 0.2017, 0.9212], ["Hf", 0.2057, 0.5733, 0.762], ["O", 0.1067, 0.6942, 0.797], ["O", 0.7768, 0.9876, 0.6437], ["O", 0.9124, 0.7041, 0.6508], ["N", 0.7384, 0.2478, 0.6721], ["O", 0.4625, 0.9399, 0.4842], ["O", 0.1069, 0.4223, 0.7799], ["O", 0.9722, 0.8686, 0.8023], ["O", 0.4267, 0.8983, 0.742], ["Hf", 0.2548, 0.7518, 0.9387], ["O", 0.7929, 0.9754, 0.856], ["Hf", 0.8571, 0.1472, 0.6365], ["Hf", 0.3406, 0.6486, 0.5985], ["Hf", 0.1519, 0.5072, 0.898], ["Mg", 0.0771, 0.6371, 0.5374], ["O", 0.7122, 0.9723, 0.9438], ["N", 0.5614, 0.061, 0.5795], ["Hf", 0.0787, 0.1328, 0.8898], ["Mg", 0.3595, 0.2754, 0.9069], ["O", 0.4761, 0.7961, 0.578], ["O", 0.0484, 0.0282, 0.5006], ["O", 0.1954, 0.6683, 0.8799], ["O", 0.7954, 0.4845, 0.9357], ["O", 0.9971, 0.7983, 0.5542], ["N", 0.198, 0.7601, 0.6401], ["N", 0.2083, 0.9358, 0.8025], ["O", 0.6312, 0.136, 0.8465], ["Hf", 0.6092, 0.8874, 0.614], ["N", 0.9793, 0.2081, 0.8421], ["Hf", 0.556, 0.767, 0.8798], ["O", 0.2788, 0.4152, 0.8712], ["O", 0.23, 0.51, 0.616], ["O", 0.5552, 0.4066, 0.6908]]}, "structure_after_r2scan": {"lattice_angstrom": [[11.106, 0.0, 0.0], [0.0, 11.106, 0.0], [0.0, 0.0, 30.898]], "sites_fractional": [["Si", 0.9919, 0.9858, 0.4556], ["Ge", 0.2654, 0.2716, 0.4495], ["Si", 0.0324, 0.5305, 0.4551], ["Ge", 0.2471, 0.7536, 0.4575], ["Si", 0.5273, 0.0255, 0.4536], ["Ge", 0.7288, 0.2389, 0.4544], ["Si", 0.4791, 0.4747, 0.447], ["Ge", 0.7645, 0.779, 0.4458], ["Si", 0.1237, 0.3853, 0.4063], ["Ge", 0.382, 0.1255, 0.4065], ["Si", 0.1245, 0.8747, 0.4064], ["Ge", 0.3739, 0.6321, 0.406], ["Si", 0.6208, 0.3712, 0.4027], ["Ge", 0.8835, 0.1297, 0.4085], ["Si", 0.6226, 0.8894, 0.4028], ["Ge", 0.8831, 0.6248, 0.4077], ["Si", 0.0042, 0.2541, 0.3619], ["Ge", 0.248, 0.0015, 0.3616], ["Si", 0.0038, 0.752, 0.361], ["Ge", 0.2503, 0.5044, 0.3602], ["Si", 0.5018, 0.2472, 0.3593], ["Ge", 0.7546, 0.008, 0.3602], ["Si", 0.5039, 0.7521, 0.361], ["Ge", 0.7492, 0.5012, 0.3614], ["Si", 0.1223, 0.125, 0.3145], ["Ge", 0.3778, 0.375, 0.3145], ["Si", 0.1223, 0.625, 0.3145], ["Ge", 0.3778, 0.875, 0.3145], ["Si", 0.6223, 0.125, 0.3145], ["Ge", 0.8778, 0.375, 0.3145], ["Si", 0.6223, 0.625, 0.3145], ["Ge", 0.8778, 0.875, 0.3145], ["Si", 0.0027, 0.0, 0.2696], ["Ge", 0.2472, 0.25, 0.2696], ["Si", 0.0027, 0.5, 0.2696], ["Ge", 0.2472, 0.75, 0.2696], ["Si", 0.5027, 0.0, 0.2696], ["Ge", 0.7472, 0.25, 0.2696], ["Si", 0.5027, 0.5, 0.2696], ["Ge", 0.7472, 0.75, 0.2696], ["Si", 0.1223, 0.375, 0.2247], ["Ge", 0.3778, 0.125, 0.2247], ["Si", 0.1223, 0.875, 0.2247], ["Ge", 0.3778, 0.625, 0.2247], ["Si", 0.6223, 0.375, 0.2247], ["Ge", 0.8778, 0.125, 0.2247], ["Si", 0.6223, 0.875, 0.2247], ["Ge", 0.8778, 0.625, 0.2247], ["Si", 0.0027, 0.25, 0.1797], ["Ge", 0.2472, 0.0, 0.1797], ["Si", 0.0027, 0.75, 0.1797], ["Ge", 0.2472, 0.5, 0.1797], ["Si", 0.5027, 0.25, 0.1797], ["Ge", 0.7472, 0.0, 0.1797], ["Si", 0.5027, 0.75, 0.1797], ["Ge", 0.7472, 0.5, 0.1797], ["Si", 0.1223, 0.125, 0.1348], ["Ge", 0.3778, 0.375, 0.1348], ["Si", 0.1223, 0.625, 0.1348], ["Ge", 0.3778, 0.875, 0.1348], ["Si", 0.6223, 0.125, 0.1348], ["Ge", 0.8778, 0.375, 0.1348], ["Si", 0.6223, 0.625, 0.1348], ["Ge", 0.8778, 0.875, 0.1348], ["Si", 0.9925, 0.0102, 0.0919], ["Ge", 0.2489, 0.2488, 0.0898], ["Si", 0.0074, 0.4919, 0.0876], ["Ge", 0.2503, 0.7419, 0.0905], ["Si", 0.5064, 0.9987, 0.0898], ["Ge", 0.7499, 0.2471, 0.0861], ["Si", 0.5019, 0.5023, 0.0892], ["Ge", 0.7457, 0.7437, 0.0878], ["Si", 0.1257, 0.3617, 0.0398], ["Ge", 0.3868, 0.1291, 0.0463], ["Si", 0.114, 0.8767, 0.0561], ["Ge", 0.3828, 0.6246, 0.0409], ["Si", 0.6057, 0.3661, 0.0428], ["Ge", 0.8856, 0.1274, 0.0365], ["Si", 0.6121, 0.8666, 0.042], ["Ge", 0.8921, 0.6275, 0.0423], ["Si", 0.0534, 0.2062, 0.9889], ["Ge", 0.2467, 0.9921, 0.0143], ["Si", 0.9996, 0.7848, 0.0028], ["Ge", 0.2799, 0.4641, 0.9984], ["Si", 0.4699, 0.2627, 0.9924], ["Ge", 0.7726, 0.9591, 0.0028], ["Si", 0.453, 0.7891, 0.9935], ["Ge", 0.756, 0.4826, 0.0076], ["N", 0.8885, 0.8621, 0.9791], ["N", 0.0208, 0.251, 0.9377], ["O", 0.4042, 0.2017, 0.745], ["N", 0.3296, 0.8764, 0.9843], ["O", 0.2494, 0.7401, 0.7372], ["O", 0.43, 0.5485, 0.5685], ["O", 0.2213, 0.5509, 0.9531], ["Hf", 0.124, 0.8738, 0.591], ["Hf", 0.8653, 0.5943, 0.7463], ["N", 0.0616, 0.042, 0.6129], ["Hf", 0.864, 0.3274, 0.9085], ["O", 0.7742, 0.0291, 0.7786], ["Hf", 0.587, 0.5003, 0.5485], ["O", 0.7184, 0.5438, 0.7141], ["N", 0.2023, 0.2485, 0.6717], ["N", 0.7859, 0.2958, 0.505], ["Hf", 0.0537, 0.6139, 0.6503], ["O", 0.2007, 0.2193, 0.4966], ["O", 0.4579, 0.7296, 0.9438], ["Hf", 0.0809, 0.8476, 0.7532], ["Hf", 0.4307, 0.4777, 0.8339], ["Hf", 0.5714, 0.6283, 0.6835], ["Hf", 0.3828, 0.1042, 0.6069], ["Hf", 0.9285, 0.3985, 0.8185], ["O", 0.8476, 0.5825, 0.8088], ["O", 0.5112, 0.6649, 0.7416], ["O", 0.4001, 0.0769, 0.8133], ["Mg", 0.8429, 0.6181, 0.8711], ["N", 0.2263, 0.7411, 0.553], ["O", 0.9585, 0.2024, 0.6869], ["O", 0.5595, 0.5274, 0.4854], ["O", 0.4431, 0.2517, 0.6429], ["N", 0.6347, 0.793, 0.6685], ["O", 0.3768, 0.3828, 0.4645], ["Hf", 0.5977, 0.3481, 0.6345], ["Hf", 0.6665, 0.1663, 0.5451], ["Hf", 0.4287, 0.7676, 0.7816], ["Hf", 0.0887, 0.8199, 0.8512], ["Hf", 0.8153, 0.8476, 0.6833], ["O", 0.7996, 0.7673, 0.7437], ["O", 0.2055, 0.9618, 0.7105], ["O", 0.9829, 0.5612, 0.5921], ["O", 0.8568, 0.3987, 0.7533], ["Hf", 0.8826, 0.3905, 0.547], ["N", 0.9716, 0.9305, 0.7066], ["Hf", 0.3632, 0.317, 0.6992], ["Hf", 0.7739, 0.8723, 0.8001], ["O", 0.4566, 0.3081, 0.857], ["Hf", 0.1453, 0.3489, 0.6195], ["N", 0.9639, 0.4729, 0.88], ["N", 0.3647, 0.3495, 0.9688], ["O", 0.2516, 0.137, 0.8855], ["O", 0.0995, 0.7446, 0.9683], ["Hf", 0.8498, 0.8764, 0.9106], ["Hf", 0.6188, 0.0836, 0.9109], ["Hf", 0.8244, 0.8691, 0.5375], ["O", 0.6348, 0.5284, 0.6232], ["O", 0.7212, 0.7598, 0.4995], ["O", 0.3861, 0.8015, 0.8461], ["O", 0.7736, 0.2648, 0.5967], ["O", 0.533, 0.1862, 0.9535], ["N", 0.2616, 0.9962, 0.5628], ["O", 0.7272, 0.8015, 0.5851], ["O", 0.952, 0.7464, 0.8859], ["Hf", 0.5123, 0.2219, 0.8039], ["O", 0.7673, 0.5269, 0.554], ["Hf", 0.7842, 0.1482, 0.8296], ["O", 0.1418, 0.169, 0.7491], ["O", 0.2454, 0.4376, 0.7239], ["O", 0.3359, 0.5948, 0.7984], ["Hf", 0.3267, 0.8324, 0.6849], ["O", 0.5715, 0.3317, 0.5654], ["Hf", 0.3558, 0.8641, 0.5336], ["O", 0.9968, 0.9741, 0.889], ["O", 0.6814, 0.2341, 0.7791], ["Hf", 0.0774, 0.0628, 0.6783], ["Hf", 0.2827, 0.0534, 0.7624], ["Hf", 0.3333, 0.9763, 0.8612], ["O", 0.7235, 0.7408, 0.8951], ["O", 0.2558, 0.2351, 0.5844], ["O", 0.9873, 0.4869, 0.5027], ["O", 0.5226, 0.5921, 0.8665], ["O", 0.0257, 0.2895, 0.5726], ["O", 0.5993, 0.8037, 0.814], ["Hf", 0.0813, 0.3221, 0.7214], ["Hf", 0.6748, 0.3704, 0.736], ["O", 0.2122, 0.8877, 0.8998], ["Mg", 0.7953, 0.6338, 0.6043], ["O", 0.1485, 0.0939, 0.9828], ["O", 0.7734, 0.3428, 0.8486], ["O", 0.1226, 0.6399, 0.4712], ["O", 0.5199, 0.4028, 0.7821], ["Hf", 0.1326, 0.137, 0.5497], ["O", 0.4945, 0.9532, 0.895], ["N", 0.6185, 0.1291, 0.4769], ["O", 0.4043, 0.6792, 0.6599], ["O", 0.0337, 0.6399, 0.7206], ["O", 0.4082, 0.9626, 0.6477], ["O", 0.788, 0.0367, 0.548], ["O", 0.8826, 0.8887, 0.4665], ["O", 0.0361, 0.4339, 0.6685], ["O", 0.7798, 0.1677, 0.9054], ["Hf", 0.1869, 0.5796, 0.7629], ["O", 0.0983, 0.6979, 0.8008], ["O", 0.7508, 0.9987, 0.6484], ["O", 0.8888, 0.7032, 0.6542], ["N", 0.6995, 0.2681, 0.6817], ["O", 0.4568, 0.9399, 0.4863], ["O", 0.0753, 0.435, 0.7788], ["O", 0.9572, 0.8677, 0.8037], ["O", 0.408, 0.9105, 0.7427], ["Hf", 0.2542, 0.7498, 0.9378], ["O", 0.7667, 0.9644, 0.8601], ["Hf", 0.8154, 0.1666, 0.6498], ["Hf", 0.3241, 0.6537, 0.6008], ["Hf", 0.1376, 0.5111, 0.8969], ["Mg", 0.0645, 0.6415, 0.5398], ["O", 0.7055, 0.9659, 0.9489], ["N", 0.5445, 0.0693, 0.5821], ["Hf", 0.0697, 0.1347, 0.8865], ["Mg", 0.3393, 0.2868, 0.9032], ["O", 0.4611, 0.8019, 0.5808], ["O", 0.0394, 0.0314, 0.5017], ["O", 0.1831, 0.672, 0.8811], ["O", 0.7931, 0.4216, 0.9579], ["O", 0.9813, 0.8014, 0.5569], ["N", 0.1776, 0.7681, 0.6427], ["N", 0.1941, 0.9406, 0.8063], ["O", 0.6097, 0.1332, 0.8488], ["Hf", 0.5929, 0.8969, 0.6163], ["N", 0.9675, 0.2202, 0.8422], ["Hf", 0.5493, 0.7665, 0.8782], ["O", 0.2654, 0.4258, 0.8679], ["O", 0.2134, 0.5164, 0.6196], ["O", 0.5173, 0.4263, 0.6907]]}, "definitions": "The barrier for holes is the channel's valence edge less the insulator's, and that for electrons is the insulator's conduction edge less the channel's. By our own rule, the glass's valence edge passes over one filled level for every 20 anions, which in oxides usually puts it 0.2 to 0.7 eV under the highest, and with nitrogen can put it further. Its conduction edge passes over up to as many empty levels that are spread over fewer than ten atoms.", "run_times": ["r²SCAN and HSE06 on the channel's crystal in our DFT code (8 atoms): 40 s on 16 vCPUs (AMD EPYC).", "melt, quench and vibrations of the glass with PET-MAD, 6 runs (109 atoms): 1,259 to 2,112 s each on 4 vCPUs (AMD EPYC, Intel Xeon).", "r²SCAN relaxation of the glass in our DFT code, 6 runs (109 atoms): 216 to 1,172 s each on 16 vCPUs (AMD EPYC, Intel Xeon).", "levels of the glass in our DFT code, once with HSE06 and twice with dielectric-dependent PBE0, 6 runs (109 atoms): 766 to 1,844 s each on 16 vCPUs (Intel Xeon).", "melt and quench of the insulator on the channel with PET-MAD, 10 runs (223 atoms): 515 to 1,084 s each on 16 vCPUs (AMD EPYC, Intel Xeon).", "r²SCAN relaxation of the stack in our DFT code, 10 runs (223 atoms): 177 to 612 s each on 16 vCPUs (AMD EPYC, Intel Xeon)."]}